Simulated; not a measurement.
{"formula": "Cd4ZnSe5", "space_group": "R3m", "property": "point defect", "of": {"defect": "Cd on Zn's site"}, "method": {"name": "r²SCAN+rVV10 supercell at one k-point, searched from several starting structures in PBEsol, corrected for its size, and set against HSE06's band edges", "program": "VASP 6.6.1, with our DFT code for the band edges and the permittivity, and pydefect 0.10.1 for the correction"}, "notes": ["Charges from +2 to −2 were calculated, in a supercell of 70 atoms whose images lie 11.2 Å apart. There, at one mean-value k-point, away from Γ, VASP relaxed 17 defect structures with PBEsol, and then, with r²SCAN+rVV10, the best at each charge that the defect held. A relaxation stops, often at its first step in the second functional, once it is predicted to gain under 4 meV more in the first or 8 meV in the second, and that gain is counted. One that runs out of steps may have up to 50 meV left. The size correction (after Kumagai and Oba) uses a static permittivity of 9.7 to 10.1 by axis.", "An electron that might trap itself beside it wasn't sought. Only the nearest neighbours are listed, so longer bonds may be left out."], "caution": "Some of these results are doubtful; see the notes after them.", "values": {"host_band_gap_eV": 1.57, "stable_charges": [0], "transition_levels": [], "formation_energy_with_fermi_level_at_valence_band_top_eV": {"0": -0.24}, "formation_energy_with_fermi_level_in_mid_gap_eV": -0.24, "growth_for_these_energies": {"favours_the_defect": "most", "chemical_potentials_from_elements_at_0_K_eV": {"Cd": 0.0, "Zn": -0.2}, "in_equilibrium_with": ["the phases into which the crystal would decompose, in its place", "solid CdSe from the Materials Project", "solid ZnSe from the Materials Project"]}}, "structure": {"cell": {"a": 4.24, "c": 52.336}, "sites": [["Cd", "3a", 0, 0, 0], ["Cd", "3a", 0, 0, 0.1965], ["Cd", "3a", 0, 0, 0.4018], ["Cd", "3a", 0, 0, 0.5983], ["Zn", "3a", 0, 0, 0.7986], ["Se", "3a", 0, 0, 0.0503], ["Se", "3a", 0, 0, 0.2468], ["Se", "3a", 0, 0, 0.4523], ["Se", "3a", 0, 0, 0.6485], ["Se", "3a", 0, 0, 0.8452]], "relaxed_in": "r²SCAN+rVV10", "starting_structure": "a calculated one from the Alexandria database"}, "ground_state": {"method": "r²SCAN+rVV10", "program": "our DFT code", "energy_above_hull_meV_per_atom": 18, "magnetic_order": "none"}, "notes_on_the_results": {"notes": ["Its formation energy is below zero at every Fermi level, so either the crystal takes up this defect in bulk, or a competing phase that would limit it isn't listed.", "Aligned by the mean electrostatic potential, HSE06's valence-band top lies 0.27 eV below r²SCAN+rVV10's, and its conduction-band bottom 0.26 eV above r²SCAN+rVV10's, whose gap is 1.04 eV with the supercell's settings. Unless it is said below, a deep level stays put while those edges move, so its depth changes by that edge's shift.", "The defect is neutral at every Fermi level, with no level in the gap.", "At a charge of 0, it has 4 Se at 2.61 to 2.69 Å, where Zn had 4 Se at 2.44 to 2.54 Å.", "These energies put the crystal 18 meV per atom above its competing phases of other formulas, which is within the functional's error, so it is taken as level with them, which narrows the chemical potentials' range or fixes them.", "With the Fermi level at the valence-band top, the formation energy is 0.90 eV at a charge of +2. By these runs that charge is never stable, and in a larger cell the defect may not keep it.", "The remaining notes are on the crystal's structure and ground state.", "At its size, the gap in r²SCAN+rVV10 is typically 20 to 40% too narrow, by our tests, and can be under half the real one."], "on_the_method": {"known_error": "This sort of defect wasn't checked systematically, but donors' levels deeper than 0.1 eV were 0.4 eV from measured ones on average, and anion vacancies' 0.6 eV; formation energies were 0.5 eV off for Schottky and Frenkel pairs, nearly all in halides, and a like calculation of neutral oxygen vacancies was 0.8 eV off."}}, "run_times": {"this_property": ["Our DFT code, r²SCAN single point, 2 runs (10 atoms): 15 s (49 k-points) and 31 s (169 k-points) on 4 vCPUs (AMD EPYC).", "Our DFT code, r²SCAN single point with band energies, 2 runs (10 atoms, 49 k-points): 15 s (bands at 3 k-points) and 25 s (bands at 28 k-points) on 4 vCPUs (AMD EPYC).", "Our DFT code, HSE06 single point (10 atoms, 64 k-points): 83 s on 16 vCPUs (Intel Xeon).", "Our DFT code, r²SCAN single point with band energies (10 atoms, 100 k-points, bands at 4 k-points): 15 s on 4 vCPUs (Intel Xeon 6975P-C).", "Our DFT code, r²SCAN DFPT Γ-point phonons, permittivity and Born charges with their ground state (10 atoms, 100 k-points, 200-point k-mesh for the density and further k-points of its own for the field's response): 6.9 min on 4 vCPUs (Intel Xeon Platinum 8488C).", "pydefect, finite-size charge corrections, 15 runs: 2 s each on 4 vCPUs (AMD EPYC), summing to 30 s.", "Its runs, timed or not, include those on the perfect crystal, and any on an element, but not those behind its hull of competing phases."]}}